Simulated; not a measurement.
{"formula": "Ra2CdB6O12", "space_group": "R-3", "property": "band gap", "method": {"name": "HSE06, without phonons or spin–orbit coupling, but for the values that name the coupling", "program": "dft"}, "notes": ["The change that spin–orbit coupling makes to the gap is from HSE06 made self-consistent with it.", "Coordinates of k are in the reciprocal axes of the conventional cell.", "The remaining notes are on the crystal's structure and ground state.", "Nearly all the compounds of Ra from which the hull is built are copies of like elements' compounds, so a missing competing phase is likelier than usual."], "values": {"band_gap_eV": 6.04, "gap_type": "indirect", "valence_top_at": "zone-boundary point k = (0, 0.5, 1)", "conduction_bottom_at": "Γ", "least_direct_gap_eV": 6.45, "least_direct_gap_at": "Γ", "band_gap_with_spin_orbit_eV": 6.02, "least_direct_gap_with_spin_orbit_eV": 6.39}, "structure": {"cell": {"a": 7.268, "c": 17.393}, "sites": [["Ra", "6c", 0, 0, 0.2121], ["Cd", "3a", 0, 0, 0], ["B", "18f", 0.0511, 0.2172, 0.5868], ["O", "18f", 0.009, 0.7578, 0.0845], ["O", "18f", 0.0484, 0.2089, 0.4113]], "relaxed_in": "r²SCAN", "starting_structure": "a guess, made by putting other elements into another crystal's structure, with its cell estimated from like compounds, by learned potentials and a fit to DFT's volumes"}, "ground_state": {"method": "r²SCAN", "program": "dft", "energy_above_hull_meV_per_atom": 0, "band_gap_eV": 4.94, "band_gap_with_spin_orbit_eV": 4.93, "magnetic_order": "none"}, "notes_on_the_results": {"on_the_method": {"known_error": "In our tests on 19 crystals other than halides to which it gave over 6 eV, HSE06 missed the measured gap, mostly an edge of absorption, by 0.65 eV on average, and was usually too narrow."}}, "run_times": {"this_property": ["HSE06 single point with band energies, 2 runs (21 atoms): 12 s (16 k-points, bands at 1 k-point) and 20 s (3×3×3 k-mesh, bands at 4 k-points) on 16 vCPUs.", "HSE06+SOC single point with band energies (21 atoms, 16 k-points, bands at 1 k-point): 5.8 min on 32 vCPUs (Intel Xeon).", "Together these used 3.2 vCPU-hours."]}}